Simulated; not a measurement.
{"formula": "InSb", "space_group": "F-43m", "property": "the optical frequencies, with the atoms that move in each", "method": {"name": "lattice dynamics at Γ, starting from the crystal as relaxed in r²SCANh", "program": "our DFT code", "run_in": "r²SCANh", "as_run": ["Our DFT code calculated the vibrations at Γ by perturbation theory in r²SCANh, for the relaxed crystal."], "in_general": "The harmonic frequencies at the zone centre of the primitive cell are calculated in the ground state's own method and magnetic order, for a metal or an insulator. They leave out the longitudinal shift, anharmonicity and the rest of the zone, so they can't show that a crystal is stable. Against 15 or more crystals' measurements, r²SCAN's and HSE06's highest frequency was typically 2 or 3% off, more if soft. Our DFT code gives the force constants, or VASP the forces on displaced atoms, from which our own scripts take them. The scripts impose the crystal's symmetry and the acoustic sum rule, and find the modes."}, "notes": ["Our DFT code calculated the vibrations at Γ by perturbation theory in r²SCANh, for the relaxed crystal."], "structure": {"cell": {"a": 6.533}, "sites": [["In", "4a", 0, 0, 0], ["Sb", "4c", 0.25, 0.25, 0.25]], "relaxed_in": "r²SCANh", "starting_structure": "a measured one from the Crystallography Open Database"}, "values": {"lowest_optical_vibration_at_Γ_in_cm⁻¹": 178, "highest_vibration_at_Γ_without_the_longitudinal_shift_in_cm⁻¹": 178}, "notes_on_the_results": {"notes": ["Optical vibrations at Γ in cm⁻¹: 178 (×3). Its kinetic energy is 51% In and 49% Sb. In a polar crystal these are the transverse frequencies.", "Each element's frequency in cm⁻¹, if one of its atoms moved in every primitive cell, all in step, with the other atoms held, as a root mean square over sites and directions: In 128 and Sb 124. The root mean square of all the frequencies at Γ, with the three acoustic ones as zero, is 126 cm⁻¹."]}, "run_times": {"this_calculation": ["Our DFT code, r²SCANh DFPT Γ-point phonons with their ground state (2 atoms, 8×8×8 k-mesh): 3.0 min on 32 vCPUs (AMD EPYC)."]}}